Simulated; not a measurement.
{"subject": "Diffusion of one Ni adatom on Nb(100)", "series": ["Adatoms on Nb(100), in which the adatom changes", "Ni adatoms on metals' bcc (100) faces, in which the substrate's metal changes"], "substrate": "The cell has Nb₉₆ and one adatom, in 13.17 × 13.17 Å at 90°, and is 23.7 Å high. It was cut from the bcc crystal (a = 3.294 Å in r²SCAN+rVV10), and its lowest 32 atoms are held. The clean slab was relaxed in each semilocal method, also from one random shake, which found nothing lower by over 0.02 eV. No other reconstruction was tried, whatever the real face does.", "method": {"r²SCAN+rVV10": "Plane-wave PAW in the DFT code, with a cutoff of 510 eV (the middle of a smooth one), 3 × 3 k-points centred on Γ, Gaussian smearing of 0.15 eV extrapolated to zero, and a dipole correction. Spin is collinear, with a free moment. Each site and saddle is converged to 0.03 eV/Å on DFT's own forces, and each saddle's DFT curvature along its path is negative or nearly zero, unless a doubt says otherwise. Forces had an SCF tolerance of 1e-6 eV an atom, which is looser than the default. Each energy had the default, and the program's search for lower electronic states.", "PBEsol": "Converged in the same way at its own lattice constant (-0.7%), with a cutoff of 420 eV. Its points began at r²SCAN+rVV10's, and it had no search of its own for other sites or paths.", "RPBE": "Converged in the same way at its own lattice constant (+1.1%), with a cutoff of 420 eV. Its points began at r²SCAN+rVV10's, and it had no search of its own for other sites or paths.", "search": "The learned potential PET-OMat-S v1.0.0, corrected to this case's 23 r²SCAN+rVV10 points, proposed the structures. From 5 unlike places it found 1 site and traced 2 paths between sites, and 2 exchanges with one surface atom, of which DFT followed the lowest if it came within about 0.6 eV of the hops. Every energy here is DFT's, but which sites a saddle joins, and the stability of each point in other directions, rest on that corrected potential.", "left_out": "The energies have no zero-point or thermal part, and no spin–orbit coupling. The cell is neutral, and the surface has no defects but those named."}, "known_errors": ["Against 87 measured barriers on flat faces, mostly of metals, r²SCAN+rVV10's median error is 26% (0.08 eV), more often too high than too low, which misses our mark of 20%. Between cases that share an adatom or a substrate and differ by over 0.1 eV, it has the right order in 169 of 186 pairs, with a mean error of 47% of the mean difference. The measurements have errors too, and those of different laboratories sometimes differ severalfold. On the 67 that all three have, the median errors are 25% in r²SCAN+rVV10, 26% in PBEsol and 19% in RPBE.", "Against 26 measured adsorption energies of metal atoms, nearly all on metals, r²SCAN+rVV10's median error is 26% (0.53 eV; always guessing the measured median gives 15%), and it binds too strongly in 21. That misses our mark of 10%.", "A harder search from other starts, begun on another potential, was made for 24 random cases of this sort. It changed none of 31 barriers by over 0.03 eV, and 2 more had a value in only one of the searches. Rearranged structures are only met by chance, and it met one over 0.1 eV below the usual search's lowest in 1 of those cases. In one its lowest site was 1.6 eV (20%) higher.", "In 15 random cases on flat metals, two more layers with a finer k-mesh and more vacuum changed barriers by a mean of 0.01 eV (2% of their mean size) and at most 0.03 eV, and adsorption energies by a mean of 0.04 eV (1% or less of their mean size) and at most 0.14 eV. In 1 case the larger cell gave no barrier. In one more the two cells' lowest sites were unlike structures, 2.8 eV apart.", "In 11 random cases on flat metals, a wider cell changed barriers by a mean of 0.01 eV (3% of their mean size) and at most 0.07 eV, and adsorption energies by a mean of 0.04 eV (1% of their mean size) and at most 0.11 eV. In one more the two cells' lowest sites were unlike structures, 1.1 eV apart."], "meanings": "An adsorption energy is from the clean slab and the free atom, and is negative where the atom binds. A barrier for hopping is the highest saddle on the lowest route that was found from the adatom's lowest site to a copy of it, less that site's energy. A structure counts as rearranged, and not as a site, if an atom of the slab has left its place, or if the adatom lies over 2 Å below where it would touch the slab from above (by covalent radii). In an exchange the adatom takes a surface atom's place, and that atom becomes the adatom. Its barrier also counts from the lowest site.", "doubts": ["Some of these results are doubtful; see the notes after them."], "energies_eV": {"barrier for hopping, in the easiest direction": {"r²SCAN+rVV10": 0.963, "PBEsol": 0.998, "RPBE": 1.039}, "barrier for exchange with a surface atom": {"r²SCAN+rVV10": 1.182, "PBEsol": 1.134, "RPBE": 1.207}, "adsorption energy": {"r²SCAN+rVV10": -4.953, "PBEsol": -5.716, "RPBE": -4.53}}, "agreement_between_methods": ["The barrier for hopping spans 0.076 eV among these 3 methods, or 8% of their mean size.", "The adsorption energy spans 1.186 eV among these 3 methods, or 23% of their mean size.", "Of the easiest hop and exchange, the easiest hop is lower in r²SCAN+rVV10, PBEsol and RPBE.", "They agree on the sign of each energy that more than one of them gives."], "rates_per_second": {"about": "At 25, 100, 250 and 400 °C, for crossing one copy of that saddle from the site that its barrier counts from, by transition-state theory with no tunnelling or recrossing. Every method takes r²SCAN+rVV10's prefactors, which treat the adatom alone, on a held slab, as a quantum harmonic oscillator. The prefactors haven't been checked against measurements, and an error of 0.1 eV in a barrier changes a rate 49-fold at 25 °C and 5.6-fold at 400 °C.", "hopping, in the easiest direction": {"prefactor": "2.2e12, 2.2e12, 2.2e12, 2.2e12 (from vibrations of 3.8, 3.8 and 5.1 THz at the site, and 4.8 and 6.7 THz across the saddle)", "r²SCAN+rVV10": "1.2e-4, 2.2e-1, 1.2e3, 1.4e5", "PBEsol": "3.0e-5, 7.4e-2, 5.4e2, 7.5e4", "RPBE": "6.0e-6, 2.1e-2, 2.2e2, 3.7e4", "fastest_over_slowest": "19, 11, 5.4, 3.7"}, "exchange with a surface atom": {"prefactor": "2.2e12, 2.2e12, 2.2e12, 2.2e12 (assumed to be that for hopping in the easiest direction, so these rates may be tenfold off or more)", "r²SCAN+rVV10": "2.3e-8, 2.4e-4, 9.1e0, 3.2e3", "PBEsol": "1.5e-7, 1.1e-3, 2.6e1, 7.2e3", "RPBE": "8.7e-9, 1.1e-4, 5.2e0, 2.0e3", "fastest_over_slowest": "17, 9.7, 5, 3.5"}}, "routes_in_r²SCAN+rVV10": {"barrier for hopping, in the easiest direction": "Routes of this height span the whole plane. On the corrected potential one of them has 1 move, of 3.3 Å, and advances by (0.0, 3.3) Å.", "barrier for exchange with a surface atom": "On the corrected potential the Nb atom that is pushed out ends 4.3 Å from where the adatom was."}, "sites_and_saddles_in_r²SCAN+rVV10": {"lowest site": {"place": "a fourfold hollow", "nearest_neighbours_A": "4 Nb at 2.56, 1 Nb at 2.91", "height_over_the_clean_slab's_outermost_atom_A": 1.37, "most_displaced_atom_of_the_slab": "Nb, by 0.14 Å", "adatom's_Bader_charge_e": -0.88, "adatom's_Hirshfeld_moment_muB": 0.0, "change_in_the_work_function_eV": 0.18, "atoms_around_the_adatom_A": "Ni 0.00 0.00 0.00; Nb 1.56 -1.56 -1.29; Nb 1.56 1.57 -1.29; Nb -1.57 -1.56 -1.29; Nb -1.57 1.56 -1.29; Nb 0.00 0.00 -2.91"}, "saddle of the hop": {"energy_over_the_lowest_site_eV": 0.963, "place": "a bridge", "nearest_neighbours_A": "2 Nb at 2.29, 1 Nb at 2.66, 1 Nb at 2.67", "height_over_the_clean_slab's_outermost_atom_A": 0.83, "most_displaced_atom_of_the_slab": "Nb, by 0.59 Å", "adatom's_Bader_charge_e": -0.89, "adatom's_Hirshfeld_moment_muB": 0.04, "cell's_moment_muB": 1.14, "change_in_the_work_function_eV": 0.22, "adatom's_rough_share_of_the_motion_along_the_path": 0.82, "atoms_around_the_adatom_A": "Ni 0.00 0.00 0.00; Nb -0.01 2.20 -0.63; Nb -0.01 -2.20 -0.63; Nb 1.56 0.00 -2.16; Nb -1.58 0.00 -2.15; Nb 3.15 1.65 -0.81; Nb 3.15 -1.65 -0.81; Nb -3.18 1.65 -0.81; Nb -3.18 -1.65 -0.81"}, "saddle of the exchange": {"energy_over_the_lowest_site_eV": 1.182, "nearest_neighbours_A": "1 Nb at 2.40, 1 Nb at 2.42, 2 Nb at 2.66, 2 Nb at 2.86", "height_over_the_clean_slab's_outermost_atom_A": 0.28, "most_displaced_atom_of_the_slab": "Nb, by 1.65 Å, with its neighbours 1 Ni at 2.42, 1 Nb at 2.59, 1 Nb at 2.68, 1 Nb at 2.69, 1 Nb at 3.02 Å", "adatom's_Bader_charge_e": -0.96, "adatom's_Hirshfeld_moment_muB": 0.0, "change_in_the_work_function_eV": 0.11, "adatom's_rough_share_of_the_motion_along_the_path": 0.57, "atoms_around_the_adatom_A": "Ni 0.00 0.00 0.00; Nb 1.05 -1.05 -1.88; Nb -1.68 1.67 0.50; Nb -0.58 -2.58 -0.22; Nb 2.59 0.58 -0.22; Nb -2.22 -0.86 -1.60; Nb 0.86 2.22 -1.60; Nb -0.66 0.67 -3.41; Nb 2.59 -2.59 -0.30; Nb -2.36 2.36 -1.90; Nb -0.73 4.11 -0.14; Nb -4.11 0.74 -0.14"}, "end of the exchange": {"nearest_neighbours_A": "1 Nb at 2.43, 1 Nb at 2.60, 2 Nb at 2.61, 1 Nb at 2.73", "height_over_the_clean_slab's_outermost_atom_A": -0.2, "most_displaced_atom_of_the_slab": "Nb, by 2.41 Å, with its neighbours 1 Ni at 2.43, 2 Nb at 2.56, 1 Nb at 2.79, 1 Nb at 2.97 Å", "place": "in the place of the atom that it pushed out", "adatom's_Bader_charge_e": -0.91, "adatom's_Hirshfeld_moment_muB": 0.18, "cell's_moment_muB": 0.61, "change_in_the_work_function_eV": -0.05, "atoms_around_the_adatom_A": "Ni 0.00 0.00 0.00; Nb -1.31 1.31 1.58; Nb -1.57 1.57 -1.36; Nb -1.53 -1.72 -1.23; Nb 1.72 1.53 -1.23; Nb 1.72 -1.72 -1.24; Nb 0.08 -0.08 -2.95; Nb -0.01 3.14 0.36; Nb -3.14 0.01 0.36; Nb 3.33 -0.09 0.22; Nb 0.09 -3.33 0.22"}}, "clean_surface": {"work_function_eV": {"r²SCAN+rVV10": 3.64, "PBEsol": 3.66, "RPBE": 3.39}, "top_layer's_d_band_centre_from_the_Fermi_level_eV": {"r²SCAN+rVV10": {"Nb": 0.66}}}, "free_atom": {"moment_muB": {"r²SCAN+rVV10": 2.0, "PBEsol": 2.0, "RPBE": 2.0}}, "notes_on_the_results": {"doubts": ["For the saddle of the hop, the program warned in r²SCAN+rVV10 that it couldn't confirm the electronic state as the lowest."]}, "run_times": ["r²SCAN+rVV10 relaxation of a bulk metal in the DFT code (1 atoms): 10 s on 8 vCPUs (AMD EPYC).", "r²SCAN+rVV10 relaxation of a clean slab (96 atoms): 1,505 s on 16 vCPUs (AMD EPYC).", "search for sites and paths on the learned potential PET-OMat-S v1.0.0 (97 atoms): 133 s on 8 vCPUs (AMD EPYC).", "r²SCAN+rVV10 single points that steer the search in the DFT code, 7 runs (97 atoms): 26 to 45 s each on one H100.", "search for sites and paths on the learned potential PET-OMat-S v1.0.0, corrected to the DFT points so far, 3 runs (97 atoms): 170 to 296 s each on 8 vCPUs (AMD EPYC, Intel Xeon).", "r²SCAN+rVV10 points that settle a minimum, and its search for lower states, in the DFT code, 2 runs (97 atoms): 132 to 138 s each on one H100.", "r²SCAN+rVV10 points that settle a saddle, and its search for lower states, in the DFT code, 2 runs (97 atoms): 183 to 233 s each on one H100.", "r²SCAN+rVV10 single point of a clean slab, with the search for lower states, in the DFT code (96 atoms): 71 s on one H100.", "r²SCAN+rVV10 states of a free atom in the DFT code (1 atoms): 150 s on 8 vCPUs (AMD EPYC).", "r²SCAN+rVV10 single points for the adatom's vibrations in the DFT code, 2 runs (97 atoms): 41 to 71 s each on one H100.", "PBEsol relaxation of a bulk metal in the DFT code (1 atoms): 8 s on 8 vCPUs (AMD EPYC).", "PBEsol relaxation of a clean slab, 2 runs (96 atoms): 76 to 498 s each on 16 vCPUs (Intel Xeon).", "PBEsol single point of a clean slab, with the search for lower states, in the DFT code (96 atoms): 527 s on 16 vCPUs (Intel Xeon).", "PBEsol states of a free atom in the DFT code (1 atoms): 58 s on 8 vCPUs (AMD EPYC).", "PBEsol points that settle a minimum, and its search for lower states, in the DFT code (97 atoms): 43 s on one H100.", "PBEsol points that settle a saddle, and its search for lower states, in the DFT code, 2 runs (97 atoms): 60 to 61 s each on one H100.", "RPBE relaxation of a bulk metal in the DFT code (1 atoms): 8 s on 8 vCPUs (AMD EPYC).", "RPBE relaxation of a clean slab, 2 runs (96 atoms): 34 to 669 s each on 16 vCPUs (AMD EPYC).", "RPBE single point of a clean slab, with the search for lower states, in the DFT code (96 atoms): 440 s on 16 vCPUs (AMD EPYC).", "RPBE states of a free atom in the DFT code (1 atoms): 18 s on 8 vCPUs (AMD EPYC).", "RPBE points that settle a minimum, and its search for lower states, in the DFT code (97 atoms): 35 s on one H100.", "RPBE points that settle a saddle, and its search for lower states, in the DFT code, 2 runs (97 atoms): 51 to 58 s each on one H100."]}